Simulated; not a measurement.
{"formula": "BaAg", "space_group": "Cmcm", "property": "electric field gradients and quadrupole couplings", "method": {"name": "r²SCAN", "program": "dft", "known_error": "In our tests on 74 crystals, 83 quadrupole couplings of various elements lay typically 10% from the measured ones, and within 25% four times in five, though small ones can be far off."}, "notes": ["The gradients are for atoms at rest. Vzz is the tensor's principal value of largest size. A coupling is the size of eQVzz/h, for the isotope's tabulated quadrupole moment Q (Stone, IAEA, INDC(NDS)-0833, 2021)."], "caution": "Some of these results are doubtful; see the notes after them.", "values": {"sites": {"Ba": {"Vzz_1e21_V_per_m2": 2.99, "asymmetry": 0.36, "Vzz_axis": "along b (towards a neighbouring Ag)", "isotope": "137Ba", "quadrupole_coupling_size_MHz": 17.1, "highest_NQR_line_MHz": 8.72}, "Ag": {"Vzz_1e21_V_per_m2": 5.15, "asymmetry": 0.69}}}, "structure": {"cell": {"a": 4.69, "b": 12.547, "c": 4.954}, "sites": [["Ba", "4c", 0, 0.1376, 0.25], ["Ag", "4c", 0, 0.4345, 0.25]], "relaxed_in": "r²SCAN", "starting_structure": "a calculated one from the Alexandria database"}, "ground_state": {"method": "r²SCAN", "program": "dft", "energy_above_hull_meV_per_atom": 5, "magnetic_order": "none"}, "notes_on_the_results": {"notes": ["At Ag, a coarser mesh of k-points may change the gradient by up to a quarter, or by 0.04 × 10²¹ V/m² where it is small.", "The remaining notes are on the crystal's structure and ground state.", "The crystal lies 5 meV per atom above another structure of this formula, a measured one (COD 2105337) in space group Pnma."]}, "run_times": {"this_property": ["r²SCAN single point with electric field gradients, 2 runs (4 atoms): 15 s (3,024 k-points) and 24 s (7,344 k-points) on 16 vCPUs (AMD EPYC)."]}}